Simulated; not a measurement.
{"formula": "CsTlCoI4", "space_group": "P2_1/m", "property": "relaxed structure and formation energy", "method": {"name": "r²SCAN+U+rVV10 (U = 2.3 eV on Co)", "program": "our DFT code", "known_error": "On oxides and halides with a U in our tests, it missed measured formation enthalpies by 0.03 eV per atom and volumes by 2% on average. Its competing phases and elements may have used any of our builds. Put on one zero, their energies agreed within 0.13 meV per atom in nine of ten, but about one magnetic run in fifty ended in another state."}, "notes": ["A learned potential took the relaxation's first steps, and DFT finished it. No distortion of lower symmetry was looked for, except any that an order of spins or orbitals brings, so the crystal may be unstable against one.", "The values with spin–orbit coupling rest on a further run, with no atom moved and the spins started along c. All the others leave it out. In our tests on six compounds, our DFT code and VASP differed by 0.01 eV per atom on average in the coupling's effect on the formation energy.", "The hull is built from a list of measured and predicted phases of these elements, in the same method. Most of those were relaxed by a learned potential and then loosely by DFT, which in a few left the potential's cell as it was.", "The energies of the metals with a U, and of O₂, F₂ and Cl₂, each have a shift that is fitted to measured formation enthalpies.", "A label such as I1 counts that element's sites, in the structure's order.", "The formation energy is relative to bcc Cs, hcp Tl, Co's fitted energy and solid I₂.", "Our list of phases has no other structure of this formula, so none was compared.", "Its gap is called direct or indirect in the zone of the magnetic cell, which is twice as large as the crystal's primitive cell and folds its bands.", "In our tests on five chlorides and bromides, the gap in r²SCAN with a U was up to 1.5 eV too narrow.", "With spin–orbit coupling a gap in r²SCAN+U+rVV10 is usually too narrow, so it needn't be nearer the real one than the gap without.", "r²SCAN+U+rVV10 can choose the wrong magnetic order, or give one to a crystal that really has none."], "caution": "Some of these results are doubtful; see the notes after them.", "structure": {"cell": {"a": 7.688, "b": 7.934, "c": 10.156, "beta": 108.97}, "sites": [["Cs", "2e", 0.198, 0.25, 0.0361], ["Tl", "2e", 0.2792, 0.25, 0.5783], ["Co", "2e", 0.7973, 0.25, 0.2249], ["I", "2e", 0.5777, 0.25, 0.3729], ["I", "2e", 0.6471, 0.25, 0.9518], ["I", "4f", 0.023, 0.5039, 0.2992]], "relaxed_in": "r²SCAN+U+rVV10 (U = 2.3 eV on Co)", "before_relaxation": {"source": "a calculated one from the Alexandria database", "space_group": "P2_1/m", "cell": {"a": 7.967, "b": 8.128, "c": 10.653, "beta": 104.48}, "sites": [["Cs", "2e", 0.2184, 0.25, 0.0373], ["Tl", "2e", 0.242, 0.25, 0.5382], ["Co", "2e", 0.8037, 0.25, 0.2293], ["I", "2e", 0.5765, 0.25, 0.3634], ["I", "2e", 0.6832, 0.25, 0.9806], ["I", "4f", 0.0073, 0.501, 0.2927]]}}, "values": {"formation_energy_eV_per_atom": -0.848, "energy_above_hull_meV_per_atom": 14, "band_gap_eV": 2.43, "gap_is_direct": true, "least_direct_gap_eV": 2.43, "density_g_per_cm3": 5.12, "volume_Å3_per_atom": 41.85, "magnetic_order": "antiferromagnetic", "kind_of_order_is_decided_in_this_method": true, "net_moment_μB_per_formula_unit": 0.0, "formation_energy_with_spin_orbit_eV_per_atom": -0.811, "band_gap_with_spin_orbit_eV": 2.25, "dimensions_of_bonding": 3, "is_polar": false, "nearest_neighbours_Å": {"Co–I": 2.6, "Tl–I": 3.51, "Cs–I": 3.71}, "neighbours": {"Cs": "9 I at 3.71 to 4.13 Å and 1 Co at 4.12 Å", "Tl": "8 I at 3.51 to 4.10 Å", "Co": "4 I (1 at 2.60, 2 at 2.61 and 1 at 2.64 Å) [CoI₄ tetrahedron, angles 101 to 118°]", "I1": "1 Co at 2.60 Å, 3 Tl (1 at 3.57 and 2 at 4.10 Å) and 1 Cs at 3.71 Å", "I2": "1 Co at 2.64 Å, 4 Cs (1 at 3.82, 1 at 4.04 and 2 at 4.13 Å) and 1 Tl at 3.93 Å", "I3": "1 Co at 2.61 Å, 2 Tl at 3.51 and 3.55 Å and 2 Cs at 3.81 and 3.92 Å"}, "lowest_mixture_of_other_formulas": [{"formula": "Tl2CoI4", "space_group": "P2_1", "share_of_atoms": 0.5, "formation_energy_eV_per_atom": -0.536, "structure_is_from": "our own calculations"}, {"formula": "Cs2CoI4", "space_group": "P2_1/m", "share_of_atoms": 0.5, "formation_energy_eV_per_atom": -1.188, "structure_is_by_analogy": true}], "energy_above_that_mixture_meV_per_atom": 14}, "notes_on_the_results": {"notes": ["The crystal's relaxation moved far from the starting structure.", "Through its 8 I, Tl shares edges with 4 Tl and 3 Co, and corners with 2 Tl and 2 Co. Through its 4 I, Co shares edges with 3 Tl, and corners with 2 Tl. That count leaves out Cs.", "Occupations of the d shells' natural orbitals, out of 1 for each spin, with U = 2.3 eV on Co: Co, majority 1.00 × 5 and minority 0.99 × 2, 0.15, 0.13, 0.12.", "The electrons with a U may settle in several states, and this is the lowest that a search found in this cell.", "Its band edges weren't searched for again with spin–orbit coupling, so its gap with that may be too wide."]}, "run_times": {"relaxation_and_ground_state": ["The learned potential PET-OMat, first guess at the structure, which DFT may not use (14 atoms): 13 s on 4 vCPUs (AMD EPYC).", "Our DFT code, r²SCAN+U+rVV10 single point, 24 runs (spin-polarised): from 6 s (14 atoms, 18 k-points) to 59 s (28 atoms, 24 k-points, light settings) on 16 vCPUs, summing to 8.2 min.", "Our DFT code, r²SCAN+U+rVV10 single point (14 atoms, 3×3×3 k-mesh, light settings): 29 s on 4 vCPUs (Intel Xeon).", "Our DFT code, r²SCAN+U+rVV10 search for the lowest filling of the orbitals (14 atoms, 4 k-points, spin-polarised, light settings): 3.0 min on 4 vCPUs (Intel Xeon).", "Our DFT code, r²SCAN+U+rVV10 search for the lowest filling of the orbitals (28 atoms, 3 k-points, spin-polarised, light settings): 73 s on 16 vCPUs (Intel Xeon).", "Our DFT code, r²SCAN+U+rVV10 relaxation, 6 runs (spin-polarised): from 32 s (28 atoms, 36 k-points, 2 steps) to 92 s (14 atoms, 72 k-points, 2 steps) on 16 vCPUs, summing to 5.2 min.", "Our DFT code, r²SCAN+U+rVV10 single point with band energies, 4 runs (28 atoms, spin-polarised): from 33 s (36 k-points, bands at 15 k-points) to 52 s (36 k-points, bands at 46 k-points) on 16 vCPUs, summing to 3.0 min.", "Our DFT code, r²SCAN+U+rVV10+SOC single point with band energies (28 atoms, 9 k-points, bands at 14 k-points): 66 s on 16 vCPUs (AMD EPYC).", "Together these used 5.2 vCPU-hours."]}}